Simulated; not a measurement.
{"series": "Capture at the (+2/+1) level of Y_Al in α-Al₂O₃, alone and with a neighbouring defect", "what_changes": "the neighbour", "about": "These values are gathered from the members' own records, and the series may have further members that aren't given here. A pair of members is compared in the methods that have both. The methods disagree on it if two put it in opposite orders, each by more than any stated margin, and it's otherwise too close to tell if one is within that margin. Signs are counted likewise. A percentage is null where the mean size is within the margin. Agreement between methods doesn't show that they're right.", "quantities": [{"quantity": "the level above the valence band, in eV", "methods_and_checks": ["DFT, in supercells of 120 to 224 sites, with the screened hybrid HSE06, r²SCAN with 1/ε∞ of exact exchange (DD-r²SCAN), the middle-range hybrid HISS and plain r²SCAN. Each has its own band edges and its own curves, along the line between the two charges' minima. A small v is a vacancy. HSE06's levels passed their lab check, missing 55 measured ones, mostly in Si, Ge and GaN, by 0.13 eV on average (10% of the gap), while HISS's and r²SCAN's failed it. HSE06's differences within a host missed by 0.14 eV, nearly their own mean size, its only three in oxides were about 0.4 eV too shallow, and no gate oxide or silicon nitride was checked."], "members": [{"member": "Y_Al–v_Al", "note": "Its own record has further notes. The search for starts, in HSE06 or r²SCAN, met a state well under its own lowest Y_Al–v_Al(+2), at this charge or another, in which the host had rearranged further or another defect had formed. That state wasn't taken as a start. The search for starts, in HSE06 or r²SCAN, met a state well under its own lowest Y_Al–v_Al(+1), at this charge or another, in which the host had rearranged further or another defect had formed. That state wasn't taken as a start.", "HSE06": 0.76, "DD-r²SCAN": 1.83, "HISS": 1.29, "r²SCAN": 0.01}, {"member": "C_Al–Y_Al", "HSE06": 0.8, "DD-r²SCAN": 1.81, "HISS": 1.26}, {"member": "Mg_Al–Y_Al", "note": "Its own record has further notes. It's outside the gap in r²SCAN.", "DD-r²SCAN": 1.21, "HISS": 0.67, "r²SCAN": -0.39}, {"member": "Cl_O–Y_Al", "note": "Its own record has further notes. It's outside the gap in r²SCAN.", "HSE06": 0.29, "DD-r²SCAN": 1.31, "HISS": 0.77}, {"member": "Ca_Al–Y_Al", "note": "Its own record has further notes. It's outside the gap in r²SCAN. The search for starts, in HSE06 or r²SCAN, met a state well under its own lowest Ca_Al–Y_Al(+2), at this charge or another, in which the host had rearranged further or another defect had formed. That state wasn't taken as a start. The search for starts, in HSE06 or r²SCAN, met a state well under its own lowest Ca_Al–Y_Al(+1), at this charge or another, in which the host had rearranged further or another defect had formed. That state wasn't taken as a start.", "HSE06": 0.33, "DD-r²SCAN": 1.42, "HISS": 0.87, "r²SCAN": -0.38}, {"member": "Y_Al–Zn_Al", "note": "Its own record has further notes. It's outside the gap in r²SCAN.", "DD-r²SCAN": 1.15, "HISS": 0.6}, {"member": "Y_Al–Y_Al", "note": "Its own record has further notes. It's outside the gap in r²SCAN.", "HSE06": 0.21, "DD-r²SCAN": 1.25, "HISS": 0.7, "r²SCAN": -0.36}, {"member": "La_Al–Y_Al", "note": "Its own record has further notes. It's outside the gap in r²SCAN.", "HSE06": 0.47, "DD-r²SCAN": 1.47, "HISS": 0.93}]}, {"quantity": "the mean of the two charges' relaxation energies, in eV", "methods_and_checks": ["DFT, in supercells of 120 to 224 sites, with the screened hybrid HSE06, r²SCAN with 1/ε∞ of exact exchange (DD-r²SCAN), the middle-range hybrid HISS and plain r²SCAN. Each has its own band edges and its own curves, along the line between the two charges' minima. A small v is a vacancy. These missed their lab check: 20 in HSE06, mostly in GaN, were too large by 0.17 eV on average (53% of their mean), as an offset and not a factor, though changes within a host were good to 28%."], "members": [{"member": "Y_Al–v_Al", "note": "Its own record has further notes."}, {"member": "C_Al–Y_Al", "HSE06": 1.36, "DD-r²SCAN": 1.61, "HISS": 1.6, "r²SCAN": 0.96}, {"member": "Mg_Al–Y_Al", "note": "Its own record has further notes. HSE06's, DD-r²SCAN's and HISS's rest on an extended curve.", "HSE06": 1.42, "DD-r²SCAN": 1.78, "HISS": 1.77, "r²SCAN": 0.44}, {"member": "Cl_O–Y_Al", "note": "Its own record has further notes. HSE06's, DD-r²SCAN's, HISS's and r²SCAN's rest on an extended curve.", "HSE06": 1.56, "DD-r²SCAN": 1.84, "HISS": 1.81, "r²SCAN": 0.93}, {"member": "Ca_Al–Y_Al", "note": "Its own record has further notes. HSE06's, HISS's and r²SCAN's rest on an extended curve.", "HSE06": 1.48, "DD-r²SCAN": 1.76, "HISS": 1.79}, {"member": "Y_Al–Zn_Al", "note": "Its own record has further notes. HISS's rests on an extended curve.", "DD-r²SCAN": 1.7, "HISS": 1.76}, {"member": "Y_Al–Y_Al", "note": "Its own record has further notes. HSE06's, DD-r²SCAN's, HISS's and r²SCAN's rest on an extended curve.", "HSE06": 1.43, "DD-r²SCAN": 1.81, "HISS": 1.78, "r²SCAN": 0.64}, {"member": "La_Al–Y_Al", "note": "Its own record has further notes. HSE06's and r²SCAN's rest on an extended curve.", "HSE06": 1.43, "DD-r²SCAN": 1.69, "HISS": 1.66, "r²SCAN": 0.58}]}, {"quantity": "the classical barrier to capturing a hole, in eV, where the level is in the gap and the curves give one under 2.5", "methods_and_checks": ["DFT, in supercells of 120 to 224 sites, with the screened hybrid HSE06, r²SCAN with 1/ε∞ of exact exchange (DD-r²SCAN), the middle-range hybrid HISS and plain r²SCAN. Each has its own band edges and its own curves, along the line between the two charges' minima. A small v is a vacancy. These missed their lab check: half of 16 in HSE06 were 0.12 to 2.3 eV where the measured activation energy is under 0.09, so a high one doesn't show that the real capture is slow."], "members": [{"member": "Y_Al–v_Al", "note": "Its own record has further notes."}, {"member": "C_Al–Y_Al", "note": "DD-r²SCAN's and HISS's rest on an extended curve.", "HSE06": 0.04, "DD-r²SCAN": 0.0, "HISS": 0.02}, {"member": "Mg_Al–Y_Al", "note": "Its own record has further notes. HSE06's and DD-r²SCAN's rest on an extended curve.", "DD-r²SCAN": 0.04}, {"member": "Cl_O–Y_Al", "note": "Its own record has further notes. HSE06's and DD-r²SCAN's rest on an extended curve.", "DD-r²SCAN": 0.03}, {"member": "Ca_Al–Y_Al", "note": "Its own record has further notes. HSE06's rests on an extended curve.", "DD-r²SCAN": 0.01}, {"member": "Y_Al–Zn_Al", "note": "Its own record has further notes. DD-r²SCAN's rests on an extended curve.", "DD-r²SCAN": 0.05}, {"member": "Y_Al–Y_Al", "note": "Its own record has further notes. HSE06's and DD-r²SCAN's rest on an extended curve.", "DD-r²SCAN": 0.04}, {"member": "La_Al–Y_Al", "note": "Its own record has further notes. HSE06's, DD-r²SCAN's and HISS's rest on an extended curve.", "DD-r²SCAN": 0.0, "HISS": 0.08}]}]}